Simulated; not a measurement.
{"formula": "CsLiTe2", "space_group": "I-42d", "property": "electric field gradients and quadrupole couplings", "method": {"name": "r²SCAN+rVV10", "program": "dft", "known_error": "In our tests on 74 crystals, 83 quadrupole couplings of various elements lay typically 10% from the measured ones, and within 25% four times in five, though small ones can be far off."}, "notes": ["The gradients are for atoms at rest. Vzz is the tensor's principal value of largest size. A coupling is the size of eQVzz/h, for the isotope's tabulated quadrupole moment Q (Stone, IAEA, INDC(NDS)-0833, 2021).", "Spin–orbit coupling is left out, which can move the gradients at and beside Te. In our tests it moved some heavy elements' by next to nothing, and Bi's in Bi₂Se₃ by over half."], "caution": "The crystal's structure or ground state is in some doubt; see the notes after the results.", "structure": {"cell": {"a": 5.972, "c": 18.101}, "sites": [["Cs", "4a", 0, 0, 0], ["Li", "4b", 0, 0, 0.5], ["Te", "8d", 0.4481, 0.25, 0.125]], "relaxed_in": "r²SCAN+rVV10", "starting_structure": "a calculated one from the Alexandria database"}, "values": {"sites": {"Cs": {"Vzz_1e21_V_per_m2": 0.44, "asymmetry": 0.0, "isotope": "133Cs", "quadrupole_coupling_size_MHz": 0.037, "highest_NQR_line_MHz": 0.008}, "Li": {"Vzz_1e21_V_per_m2": -0.07, "asymmetry": 0.0, "Vzz_axis": "along c", "isotope": "7Li", "quadrupole_coupling_size_MHz": 0.07, "highest_NQR_line_MHz": 0.035}, "Te": {"Vzz_1e21_V_per_m2": 74.0, "asymmetry": 0.05}}}, "ground_state": {"method": "r²SCAN+rVV10", "program": "dft", "energy_above_hull_meV_per_atom": 72, "magnetic_order": "none"}, "notes_on_the_results": {"notes": ["The remaining notes are on the crystal's structure and ground state.", "The ground state's bands, in r²SCAN+rVV10, touch or overlap only slightly, and that functional can close a real gap."]}, "run_times": {"this_property": ["r²SCAN+rVV10 single point with electric field gradients (8 atoms, 147 k-points): 56 s on 4 vCPUs (Intel Xeon)."]}}